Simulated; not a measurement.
{"formula": "Y10Sn3Te3", "space_group": "P-62m", "property": "plasma frequency and Fermi velocity", "method": {"name": "r²SCAN", "program": "The DFT code and BoltzTraP2 26.3.1", "known_error": "In our tests on 28 metals, its plasma frequencies missed the measured ones by 13% in the median and were mostly too high, most of all in the magnets Fe and FeSn, at 1.7 and 2.6 times the measured."}, "notes": ["BoltzTraP2 interpolated the bands from 1785 irreducible k-points. The sums over the Fermi surface are at 300 K, without spin–orbit coupling. The plasma frequency is Drude's, unscreened. All electrons are taken to have one mean free path λ, which isn't calculated. Correlations that make electrons heavier are left out.", "These are the figures of the magnetic order that is given, and can change much with that order."], "caution": "The crystal's structure or ground state is in some doubt; see the notes after the results.", "structure": {"cell": {"a": 9.021, "c": 6.341}, "sites": [["Y", "3f", 0.2471, 0, 0], ["Y", "3g", 0.7514, 0, 0.5], ["Y", "4h", "1/3", "2/3", 0.2489], ["Sn", "3f", 0.6118, 0, 0], ["Te", "3g", 0.3858, 0, 0.5]], "relaxed_in": "r²SCAN", "starting_structure": "a calculated one from the Alexandria database"}, "values": {"plasma_frequency_eV": 2.16, "rms_fermi_velocity_1e5_m_per_s": 3.01, "resistivity_times_mean_free_path_1e-16_ohm_m2": 36.9, "lowest_plasma_frequency_eV": 1.86, "highest_plasma_frequency_eV": 2.67, "resistivity_times_mean_free_path_along_best_axis_1e-16_ohm_m2": 27.6, "resistivity_times_mean_free_path_along_worst_axis_1e-16_ohm_m2": 44.5, "spin_polarisation_of_current_percent": 52}, "ground_state": {"method": "r²SCAN", "program": "dft", "energy_above_hull_meV_per_atom": 36, "magnetic_order": "ferromagnetic"}, "notes_on_the_results": {"notes": ["The plasma frequency is 1.86 eV in the ab plane and 2.67 along c, with a root mean square of 2.16.", "The resistivity times λ is 44.5 × 10⁻¹⁶ Ω m² in the ab plane and 27.6 along c, with a harmonic mean of 36.9.", "The mean plasma frequency is 1.88 eV for the majority spin and 1.06 eV for the minority spin, which add in squares. In these sums the two spins have 0.26 and 0.29 states per eV and atom, with root-mean-square velocities of 3.82 and 2.04 × 10⁵ m/s. With one relaxation time, the current's spin polarisation is 52%, in favour of the majority spin.", "The remaining notes are on the crystal's structure and ground state.", "DFT often gives a metal weak moments that the real one lacks, so this one's may not be real."]}, "run_times": {"this_property": ["r²SCAN single point with band energies, 13 runs (16 atoms, 288 k-points, spin-polarised): from 71 s (bands at 60 k-points) to 4.0 min (bands at 320 k-points) on 16 vCPUs (AMD EPYC), summing to 34 min.", "BoltzTraP2, band interpolation and Boltzmann transport, 6 runs (16 atoms): from 3 s (14 bands, 25 irreducible k-points) to 34 s (15 bands, 1,785 irreducible k-points) on 4 vCPUs (Intel Xeon), summing to 60 s.", "Together these used 9.2 vCPU-hours."]}}